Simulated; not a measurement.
{"formula": "Ba3TiO5", "space_group": "I4/mcm", "property": "refractive index and optical absorption", "method": {"name": "r²SCAN by independent particles, moved to HSE06's gap, without excitons, local fields, phonons or spin–orbit coupling", "program": "dft", "known_error": "In our tests on 54 crystals with direct gaps over 1.2 eV, it missed the refractive index measured below the gap by 3% on average, while Abbe numbers were about a quarter too high, and absorption near the edge was often only half the measured."}, "notes": ["The onsets share the error of HSE06's gap. In our tests on 35 oxides of early transition metals to which it gave over 4 eV, HSE06's gap was always wider than the measured one, mostly an edge of absorption, by 1.0 eV on average.", "Coordinates of k are in the reciprocal axes of the conventional cell.", "The remaining notes are on the crystal's structure and ground state.", "In a wide-gap oxide of Ti, V, Nb, Ta, Mo or W, the gap in r²SCAN is typically 0 to 15% below the measured edge of absorption, by our tests."], "structure": {"cell": {"a": 7.31, "c": 11.894}, "sites": [["Ba", "4a", 0, 0, 0.25], ["Ba", "8h", 0.1799, 0.6799, 0], ["Ti", "4b", 0, 0.5, 0.25], ["O", "4c", 0, 0, 0], ["O", "16l", 0.1391, 0.6391, 0.3427]], "relaxed_in": "r²SCAN", "starting_structure": "a calculated one from the Materials Project"}, "values": {"refractive_index_at_long_wavelengths": 1.95, "electronic_permittivity": 3.8, "refractive_index_at_589_nm": 1.99, "refractive_index_at_589_nm_by_polarisation": {"across c": 1.98, "along c": 2.0}, "birefringence_at_long_wavelengths": 0.014, "birefringence_at_589_nm": 0.015, "abbe_number": 36, "onset_of_direct_absorption_at_1_per_μm_eV": 4.88, "onset_above_band_gap_eV": 0.71, "onset_of_direct_absorption_at_10_per_μm_eV": 5.48, "direct_absorption_at_589_nm_per_μm": 0, "efficiency_of_an_ideal_solar_cell_0.5_μm_thick_by_direct_absorption_percent": 0.0}, "ground_state": {"method": "r²SCAN", "program": "dft", "energy_above_hull_meV_per_atom": 0, "magnetic_order": "none"}, "notes_on_the_results": {"notes": ["Every transition is moved up by 0.99 eV, which makes the least direct gap 4.17 eV, as in HSE06. That is also its band gap.", "The transition across r²SCAN's least direct gap, at the zone-boundary point k = (0, 0, 1), is forbidden or nearly so: its Kane energy 2|p|²/m is under 0.01 eV. The first transition at that point whose mean Kane energy is 1 eV or more lies 2.46 eV higher.", "Direct absorption that is under 1 per μm, but can still matter in a thick piece, begins at the least direct gap of 4.17 eV.", "The polarisations' onsets lie close together: their spread, from where one reaches 1 per μm to where all do, is 0.07 eV.", "Up to 11 eV, the mean ε₂, smoothed, has peaks of 4.8 at 7.1 eV and 6.7 at 9.1 eV."]}, "run_times": {"this_property": ["HSE06 single point with band energies (18 atoms, 16 k-points, bands at 2 k-points): 1.9 min on 16 vCPUs (Intel Xeon).", "r²SCAN single point with independent-particle optics, 2 runs (18 atoms, 75 k-points): 27 s (1 k-point for the optics, 72 empty bands) and 14 min (104 empty bands) on 4 vCPUs (AMD EPYC).", "Together these used 88 vCPU-minutes."]}}